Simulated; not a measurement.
{"formula": "Sc6CSb2", "space_group": "Fm-3m", "property": "Mössbauer parameters", "of": {"nucleus": "121Sb"}, "method": {"name": "r²SCAN", "program": "dft", "known_error": "In our tests its isomer shifts missed 16 measured ones by 0.5 mm/s on average, and its quadrupole couplings missed 83 measured ones of various elements, three of them Sb's, by 10% in the median."}, "notes": ["The parameters are for atoms at rest. Velocities are for the γ ray of 37.13 keV.", "The hyperfine field rests on the calculated magnetic order, leaves out its orbital and dipolar parts, and isn't given as a value. At Sb in Pd₂MnSb it was 15% too large (Phys. Rev. C 13, OSTI 7362589).", "The isomer shift is against InSb, from the density at the nucleus by a straight line that is fitted to the measured shifts of 16 sites. In our tests that line put InSb itself at +0.47 mm/s, and not at zero. How well it ranks similar crystals hasn't been tested.", "The values leave out spin–orbit coupling."], "caution": "The crystal's structure or ground state is in some doubt; see the notes after the results.", "values": {"sites": {"Sb": {"isomer_shift_mm_per_s": 2.21, "quadrupole_coupling_mm_per_s": 0, "contact_hyperfine_field_T": null}}}, "structure": {"cell": {"a": 9.017}, "sites": [["Sc", "24e", 0.2496, 0, 0], ["C", "4a", 0, 0, 0], ["Sb", "8c", 0.25, 0.25, 0.25]], "relaxed_in": "r²SCAN", "starting_structure": "a calculated one from the Alexandria database"}, "ground_state": {"method": "r²SCAN", "program": "dft", "energy_above_hull_meV_per_atom": 76, "magnetic_order": "ferromagnetic", "kind_of_order_is_decided_in_this_method": false}, "notes_on_the_results": {"notes": ["At Sb the calculation gives a contact hyperfine field of −8.2 T, counted as positive along the crystal's net spin moment.", "By Löwdin's projections, Sb's valence shell holds 1.56 s and 4.04 p electrons. These counts move charge from anions to cations, so they compare only between sites with like neighbours, and to about 0.03 electron. In a few test crystals an s electron was worth about −19 mm/s of shift, and a p electron +1.", "The remaining notes are on the crystal's structure and ground state.", "The magnetic order is undecided, since the lowest states are too close to rank with confidence. DFT often gives a metal weak moments that the real one lacks, so this one's may not be real."]}, "run_times": {"this_property": ["r²SCAN single point with electric field gradients (9 atoms, 13×13×13 k-mesh, spin-polarised): 28 s on 16 vCPUs (AMD EPYC).", "r²SCAN single point with electric field gradients (9 atoms, 1,024 k-points, spin-polarised): 69 s on 4 vCPUs (Intel Xeon).", "r²SCAN single point (9 atoms, 8×8×8 k-mesh, spin-polarised): 36 s on 4 vCPUs (AMD EPYC).", "Together these used 14 vCPU-minutes."]}}